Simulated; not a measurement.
{"material": "amorphous Ga₄₆Sn₄₄Zn₁₀ oxide", "nominal_atomic_percent": {"Ga": 17.23, "O": 62.55, "Sn": 16.48, "Zn": 3.75}, "how_its_cells_were_made": "The learned potential PET-MAD-S 1.6 cooled 6 melts of about 103 atoms (starting temperature 3200 to 3900 K) at 71 to 85 K/ps, with its pressure corrected to DFT's, to 45% of their starting temperature, and then to 300 K in a few ps. VASP, in r²SCAN+rVV10 without spin, then relaxed each glass's atoms and volume at 0 K. Springs kept the hot anions from pairing. So fast a quench leaves more disorder than a real glass has, and the composition may really crystallise or unmix.", "cell": "Number 1 of 6. One cell's values scatter about the glass's.", "atoms_in_the_cell": {"Ga": 18, "O": 65, "Sn": 17, "Zn": 4}, "structure": {"method": "A learned potential's quench, last relaxed in r²SCAN+rVV10 by our DFT code.", "cubic_cell_side_angstrom": 10.796, "positions_angstrom": {"Ga": [[10.49, 3.37, 6.8], [2.83, 7.54, 9.1], [7.08, 6.98, 3.32], [8.63, 7.95, 0.99], [8.56, 4.03, 3.96], [4.68, 8.97, 3.86], [7.2, 3.59, 0.5], [7.61, 3.23, 7.9], [0.63, 8.37, 0.56], [3.83, 1.73, 3.57], [10.4, 6.28, 3.02], [7.73, 6.11, 9.23], [8.6, 1.26, 5.67], [9.86, 3.44, 10.15], [2.12, 1.8, 6.07], [4.37, 3.66, 1.15], [6.89, 8.9, 5.97], [6.45, 9.86, 1.33]], "O": [[6.81, 8.11, 1.01], [3.9, 1.92, 5.51], [5.58, 1.07, 3.83], [1.14, 3.34, 5.56], [1.82, 2.23, 7.96], [5.48, 10.47, 10.62], [8.85, 7.6, 10.01], [10.22, 4.41, 3.15], [9.15, 6.54, 7.94], [3.07, 9.99, 4.26], [10.15, 1.54, 6.49], [4.14, 4.1, 7.93], [8.73, 6.89, 2.44], [0.39, 0.87, 1.8], [10.45, 6.67, 4.81], [7.35, 10.71, 5.56], [9.16, 4.28, 5.82], [6.73, 2.35, 9.32], [3.84, 8.1, 10.65], [3.54, 5.55, 1.5], [2.51, 0.35, 10.14], [5.65, 4.62, 0.2], [6.52, 8.57, 4.05], [0.17, 1.84, 10.18], [3.32, 3.0, 10.42], [5.0, 9.67, 5.91], [9.38, 3.33, 8.34], [10.72, 9.83, 4.04], [3.79, 7.5, 4.49], [4.76, 4.96, 5.34], [10.4, 9.58, 7.32], [2.73, 9.28, 8.3], [7.0, 4.94, 7.67], [5.02, 0.87, 7.93], [0.56, 4.56, 10.02], [8.28, 10.62, 9.98], [8.78, 2.39, 0.55], [8.37, 4.78, 10.38], [1.88, 1.62, 3.94], [7.29, 9.51, 7.94], [7.56, 5.59, 4.42], [0.54, 6.75, 1.53], [0.92, 5.03, 7.43], [1.94, 9.27, 1.53], [3.98, 3.48, 2.98], [7.82, 0.15, 1.87], [10.76, 10.1, 9.77], [6.0, 6.72, 9.41], [5.58, 6.37, 2.49], [4.83, 9.57, 2.13], [6.5, 7.13, 6.54], [7.11, 2.25, 6.45], [3.67, 7.13, 7.42], [3.16, 0.89, 1.86], [8.53, 2.11, 4.03], [8.62, 8.14, 5.75], [5.81, 2.26, 1.12], [2.91, 5.76, 9.74], [0.99, 7.63, 9.7], [2.01, 5.35, 3.96], [9.88, 9.27, 1.18], [7.41, 3.8, 2.45], [1.52, 3.54, 1.6], [1.9, 0.01, 6.49], [1.46, 7.86, 6.13]], "Sn": [[4.02, 5.63, 3.64], [5.58, 0.93, 5.95], [5.11, 5.76, 7.13], [1.5, 10.53, 3.11], [6.54, 0.26, 9.06], [8.3, 6.13, 6.18], [9.15, 9.15, 8.76], [2.27, 4.13, 8.75], [1.8, 1.85, 0.56], [7.04, 1.82, 2.68], [9.65, 0.5, 0.53], [5.11, 6.58, 0.44], [3.12, 8.92, 6.29], [10.52, 8.62, 5.53], [3.61, 9.99, 0.57], [1.2, 3.55, 3.55], [1.33, 10.79, 8.44]], "Zn": [[1.75, 5.45, 0.69], [4.77, 2.62, 8.98], [0.02, 6.15, 8.87], [1.36, 5.93, 5.73]]}}, "density": {"method": "The volume that VASP's r²SCAN+rVV10 gave after the learned potential's quench.", "known_error": "It was 4% from the measured density (root mean square) in 45 oxide glasses and dense films.", "g_per_cm3": 6.04}, "thermal_conductivity": {"method": "Calculated by the harmonic theory of Allen and Feldman, in r²SCAN+rVV10 without spin, by our plane-wave PAW DFT code. That relaxed the cell's atoms again at its volume, to 0.003 eV/Å, and found its force constants by perturbation theory, at 500 eV and Γ. They were interpolated to 4×4×4 wavevectors, with the long-ranged forces of the Born charges. A mode's diffusivity sums its couplings to the others by the heat flux, and we gave that sum's delta function a Gaussian's standard deviation of 1.1 meV, which is four spacings of the lower half of the modes. The modes have Bose–Einstein statistics, and the structure is frozen at every temperature. Anharmonicity, the long free paths of sound waves, any electrons' heat and a film's interfaces are left out.", "known_error": "It usually reads low, and it failed its check on films. For about 55 bulk oxide glasses at room temperature, it gave a median 0.8 of the measured value, and 0.65 to 1.1 for eight in ten. About a quarter of those were measured as diffusivities, which we multiplied by our own heat capacities. For 19 oxide and nitride films the median was 0.8 too, but that range was 0.5 to 1.6, and it predicted the changes between one laboratory's films no better than assuming none. In–Zn and In–Ga–Zn oxides read 0.45 to 0.75, and no oxide of Hf or Zr could be checked. Other temperatures are nearly unchecked, and the cold values can be much lower still, as Si₃N₄'s was at 100 K.", "at_300_k_w_per_m_k": 0.857, "along_x_y_and_z_at_300_k_w_per_m_k": [0.856, 0.838, 0.875], "by_temperature_w_per_m_k": {"100 K": 0.457, "150 K": 0.615, "200 K": 0.725, "250 K": 0.802, "300 K": 0.857, "400 K": 0.925, "500 K": 0.962, "600 K": 0.985}}, "dielectric_response": {"method": "Perturbation theory in r²SCAN+rVV10 by our DFT code, on a shifted 2×2×2 mesh, with the ions' part from the harmonic modes at Γ. One soft mode can dominate that part in a cell.", "known_error": "These weren't themselves checked against measurements. In 356 oxide cells both constants were a median 2% above those of a method in VASP, whose static constant erred by about 25% against measured oxides. That one was 1.6 to 1.8 times too high for five of nine films with much La or Zr, and only 0.4 to 0.6 of the four highest measured constants, those of Nb₂O₅, SrTa₂O₆, LaLuO₃ and a bismuth borate.", "electronic_dielectric_constant": 4.06, "static_dielectric_constant": 14.8, "mean_born_charges_e": {"Ga": 3.04, "O": -2.05, "Sn": 4.1, "Zn": 2.22}}, "run_times": ["r²SCAN+rVV10 relaxation, perturbation theory with a field and Allen–Feldman sums in our DFT code (104 atoms): 899 s on 16 vCPUs (Intel Xeon)."]}